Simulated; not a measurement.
{"formula": "AgCuF4", "space_group": "I4/mcm", "property": "effective masses", "method": {"name": "r²SCAN without spin–orbit coupling or phonons, as the bare bands' conductivity masses, averaged over each edge's carriers at 300 K", "program": "The DFT code and BoltzTraP2 26.3.1"}, "notes": ["A carrier's mass is the harmonic mean over directions.", "The distance to the next band is the least at one k-point, among the states within 0.1 eV of the edge.", "Coordinates of k are in the reciprocal axes of the conventional cell."], "caution": "Some of these results are doubtful; see the notes after them.", "structure": {"cell": {"a": 5.409, "c": 10.406}, "sites": [["Ag", "4a", 0, 0, 0.25], ["Cu", "4d", 0, 0.5, 0], ["F", "16l", 0.1672, 0.6672, 0.1203]], "relaxed_in": "r²SCAN", "starting_structure": "a calculated one from the Open Quantum Materials Database"}, "values": {"electron_mass_mₑ": 1.9, "electron_masses_by_direction_mₑ": {"in the ab plane": 3.3, "along c": 1.0}, "electron_density_of_states_mass_mₑ": 4.2, "effective_density_of_conduction_states_at_300_K_per_cm3": 2.1e+20, "conduction_bottom_at": "Γ", "distance_to_the_next_conduction_band_eV": 0.0, "hole_mass_mₑ": 4.2, "hole_masses_by_direction_mₑ": {"in the ab plane": 3.4, "along c": 9.0}, "hole_density_of_states_mass_mₑ": 6.8, "effective_density_of_valence_states_at_300_K_per_cm3": 4.4e+20, "valence_top_at": "zone-boundary point k = (0.5, 0.5, 0)", "distance_to_the_next_valence_band_eV": 0.0}, "ground_state": {"method": "r²SCAN", "program": "dft", "energy_above_hull_meV_per_atom": 48, "magnetic_order": "none"}, "notes_on_the_results": {"notes": ["Two bands meet at the conduction bottom.", "The gap of these bands, 0.24 eV, is well under HSE06's with spin–orbit coupling, 1.15, but HSE06 can overstate the gaps of such compounds, so either may be the nearer.", "The remaining notes are on the crystal's structure and ground state.", "In r²SCAN, a gap as narrow as this crystal's is often half the real one, or less."], "on_the_method": {"known_error": "We have no test on bands as narrow as its holes', whose masses depend strongly on the functional, and whose real carriers often hop as small polarons."}}, "run_times": {"this_property": ["r²SCAN single point with band energies, 3 runs (12 atoms, 147 k-points): from 8 s (bands at 1 k-point) to 13 s (bands at 105 k-points) on 4 vCPUs (AMD EPYC), summing to 33 s.", "r²SCAN single point with band energies, 3 runs (12 atoms, 147 k-points): from 10 s to 13 s (both of those: bands at 320 k-points) on 16 vCPUs (AMD EPYC), summing to 35 s.", "BoltzTraP2, band interpolation and Boltzmann transport (12 atoms, 6 bands, 368 irreducible k-points): 10 s on 4 vCPUs (AMD EPYC).", "Together these used 12 vCPU-minutes."]}}